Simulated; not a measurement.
{"formula": "AcPd4H6", "space_group": "P1", "property": "Bader charges", "method": {"name": "r²SCAN, with Bader's analysis of the density", "program": "our DFT code", "known_error": "In our tests on over 100 crystals, our DFT code's and VASP's mean charges of an element differed by 0.01 e in the median, and by about 0.3 e at most, in perchlorates, where our DFT code's match a calculation with all the electrons."}, "notes": ["Sites are numbered by element in the order of the structure's list, and are given only where an element's atoms differ by 0.05 e or more.", "A Bader charge is not an oxidation state: in a salt it's usually smaller, and in an alloy it also counts how the atoms share the space.", "Our own script averages the atoms' charges, and gives any maximum of the density on a bond between two like atoms of a non-metal or metalloid to those atoms.", "Electrons between the atoms, as in an electride, count as an atom's unless the density has a maximum there.", "The values leave out spin–orbit coupling."], "values": {"mean_charges_e": {"Ac": 1.95, "Pd": -0.15, "H": -0.22}, "charges_of_unlike_sites_e": {"Pd1": -0.22, "Pd2": -0.13, "Pd3": -0.11, "Pd4": -0.14}, "mean_basin_volumes_Å3": {"Ac": 24.2, "Pd": 18.2, "H": 4.5}}, "structure": {"cell": {"a": 5.162, "b": 5.362, "c": 5.265, "alpha": 95.53, "beta": 106.74, "gamma": 113.75}, "sites": [["Ac", "1a", 0, 0, 0], ["Pd", "1a", 0.2408, 0.5594, 0.7973], ["Pd", "1a", 0.441, 0.7261, 0.3738], ["Pd", "1a", 0.5701, 0.2705, 0.6362], ["Pd", "1a", 0.7969, 0.4412, 0.2298], ["H", "1a", 0.0743, 0.5483, 0.0531], ["H", "1a", 0.149, 0.4317, 0.4458], ["H", "1a", 0.4324, 0.9332, 0.6897], ["H", "1a", 0.5107, 0.4202, 0.9283], ["H", "1a", 0.5969, 0.0729, 0.3349], ["H", "1a", 0.718, 0.5972, 0.515]], "relaxed_in": "r²SCAN", "starting_structure": "a calculated one from the Alexandria database"}, "ground_state": {"method": "r²SCAN", "program": "our DFT code", "energy_above_hull_meV_per_atom": 3, "magnetic_order": "none"}, "run_times": {"this_property": ["Our DFT code, r²SCAN single point with Bader charges (11 atoms, 768 k-points): 24 s on 16 vCPUs (AMD EPYC)."]}}